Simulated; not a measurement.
{"formula": "Ag3FeF8", "space_group": "P1", "property": "surface energy and band edges", "of": {"face": "(0 1 0)", "terminations": ["2 F, with 2 Ag at 0.61 Å beneath it as cut", "F, with F at 0.18 Å and Fe at 0.27 Å beneath it as cut"]}, "method": {"name": "r²SCAN on a slab, with HSE06 for the band edges that are marked so", "program": "dft", "known_error": "Magnets with a gap are untested, and on ten faces of other crystals ionisation energies were on average 0.8 eV too low in r²SCAN and 0.4 eV off in HSE06, and up to 1.7 and 1.1 too low."}, "notes": ["The slab was started in the crystal's magnetic order, and no other was tried at the face.", "The band edges given are the crystal's own.", "The surface stress is rough: in our test on one face of a metal, it went from 0.8 to 1.9 N/m with the mesh and the thickness.", "The moments are sizes, for each element's outermost atoms, however deep those lie. Each is within a sphere whose radius is about 0.4 of its atom's shortest bond, so a change in that bond at the face changes the value by that alone.", "The cut breaks 8.2 Ag–F (2.12 to 2.55 Å) and 2.7 Fe–F (2.00 Å) bonds per nm², for the two new faces together.", "The slab's two sides differ, so its energy and stress are their means, and any pair of numbers is in the order of the terminations.", "The slab's atoms weren't shaken in DFT, so any distortion that orders the orbitals at the face may have been missed. In our tests with a U on six faces whose ions have a choice of orbitals, shaking lowered two surface energies, by 12 and 23%.", "The slab is bare and stoichiometric. A learned potential (PET-OMat) chose its cut and starting positions, from which r²SCAN relaxed it, with its middle held. A reconstruction may have been missed.", "The remaining notes are on the crystal's structure and ground state.", "r²SCAN can choose the wrong magnetic order, or give one to a crystal that really has none."], "caution": "Some of these results are doubtful; see the notes after them.", "structure": {"cell": {"a": 5.508, "b": 6.034, "c": 6.609, "alpha": 88.93, "beta": 88.43, "gamma": 63.89}, "sites": [["Ag", "1a", 0, 0, 0], ["Ag", "1a", 0.0024, 0.5044, 0.7447], ["Ag", "1a", 0.4949, 0.5018, 0.2491], ["Fe", "1a", 0.9905, 0.0214, 0.4943], ["F", "1a", 0.1888, 0.6559, 0.4877], ["F", "1a", 0.2032, 0.6115, 0.0091], ["F", "1a", 0.2167, 0.0052, 0.2579], ["F", "1a", 0.2172, 0.0712, 0.6793], ["F", "1a", 0.7239, 0.0381, 0.3154], ["F", "1a", 0.7914, 0.3911, 0.0032], ["F", "1a", 0.7939, 0.3891, 0.4861], ["F", "1a", 0.806, 0.9674, 0.7352]], "relaxed_in": "r²SCAN", "starting_structure": "a calculated one from the Alexandria database", "slab": {"atoms": 72, "thickness_A": 16.3, "surface_cell": {"a": 6.61, "b": 11.02, "gamma": 88.4}}}, "values": {"mean_surface_energy_J_per_m2": 0.34, "ionisation_energy_eV": [6.73, 7.24], "electron_affinity_eV": [6.6, 7.11], "ionisation_energy_hse06_eV": [7.29, 7.93], "electron_affinity_hse06_eV": [6.38, 7.01], "work_function_eV": [6.72, 7.23], "mean_tensile_surface_stress_averaged_over_directions_N_per_m": 0.9, "outer_atoms_move_out_from_slab_middle_A": [{"F": -0.38}, {"F": 0.39}], "moment_within_spheres_of_topmost_atoms_μB": [{"Ag": 0.18, "Fe": 3.93}, {"Ag": 0.14, "Fe": 3.8}], "their_moment_within_spheres_in_the_crystal_μB": [{"Ag": {"least": 0.05, "greatest": 0.43}, "Fe": 3.93}, {"Ag": 0.54, "Fe": 3.93}]}, "ground_state": {"method": "r²SCAN", "program": "dft", "energy_above_hull_meV_per_atom": 71, "magnetic_order": "antiferromagnetic", "kind_of_order_is_decided_in_this_method": false}, "notes_on_the_results": {"notes": ["The slab has no gap. That may be because its faces have states of their own or charge passes between them, but also because its d or f electrons have filled other orbitals than in the crystal, so all its values are doubtful.", "HSE06 was run on a mesh that is coarse for a slab with no gap, so its band edges are less sure.", "In r²SCAN+U (U = 2.5 eV on Fe) the crystal has a gap of 0.12 eV. Here it's relaxed and cut without the U, which our slabs keep only for closed shells, or for magnets with a clear gap. The slab's d or f electrons may still have settled in other orbitals than the crystal's, which isn't checked directly.", "Another cut of this face gives 0.33 J/m², as the mean of its two sides.", "The remaining notes are on the crystal's structure and ground state.", "The crystal's relaxation began in space group C222 with 12 atoms in the primitive cell, and didn't keep that symmetry.", "The magnetic order is undecided, since the lowest states are too close to rank with confidence.", "Without a U, the gap in r²SCAN of a compound with moments on an open d shell can be several times too narrow."]}, "run_times": {"this_property": ["The learned potential PET-OMat, first guess at the structure, which DFT may not use (24 atoms): 10 s on 4 vCPUs (Intel Xeon).", "The learned potential PET-OMat, screening and relaxations of candidate slabs, 4 runs: from 1.8 min (at most 96 atoms, 1 face) to 7.2 min (at most 96 atoms, 14 faces) on 16 vCPUs (AMD EPYC), summing to 15 min.", "r²SCAN single point, 31 runs (spin-polarised): from 39 s (24 atoms, 105 k-points) to 10 min (72 atoms, 81 k-points, cell with vacuum) on 16 vCPUs, summing to 2.3 h.", "r²SCAN single point, 4 runs (120 atoms, 45 k-points, spin-polarised, cell with vacuum): 11 to 18 min each on 32 vCPUs, summing to 54 min.", "r²SCAN relaxation in a fixed cell, 15 runs (spin-polarised, cell with vacuum): from 81 s (48 atoms, 8 k-points, 6 steps) to 10 min (72 atoms, 24 k-points, 8 steps) on 16 vCPUs, summing to 75 min.", "r²SCAN relaxation in a fixed cell, 2 runs (120 atoms, 18 k-points, spin-polarised, cell with vacuum): 11 min (7 steps) and 15 min (5 steps) on 32 vCPUs (Intel Xeon).", "HSE06 single point with band energies, 2 runs (24 atoms, 24 k-points, bands at 5 k-points, spin-polarised): 95 s to 1.8 min each on 16 vCPUs (AMD EPYC).", "PBEsol+U single point, 2 runs (24 atoms, 8 k-points, spin-polarised): 11 to 16 s each on 4 vCPUs.", "PBEsol+U search for the lowest filling of the orbitals (24 atoms, 8 k-points, spin-polarised, light settings): 64 s on 4 vCPUs (AMD EPYC).", "r²SCAN single point with band energies, 3 runs (spin-polarised): from 14 s (24 atoms, 24 k-points, bands at 1 k-point) to 25 min (144 atoms, 15 k-points, bands at 17 k-points, cell with vacuum) on 16 vCPUs, summing to 25 min.", "r²SCAN single point with band energies, 2 runs (120 atoms, 45 k-points, bands at 17 k-points, spin-polarised, cell with vacuum): 9.8 to 15 min each on 32 vCPUs.", "HSE06 single point, 5 runs (spin-polarised, cell with vacuum): from 8.6 min (48 atoms, 8 k-points) to 20 min (72 atoms, 8 k-points) on 16 vCPUs (AMD EPYC), summing to 73 min.", "Together these used 144 vCPU-hours.", "These runs were for 6 cuts of its faces together."]}}